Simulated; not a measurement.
{"formula": "Cs2Na2TiTe4", "space_group": "C222", "property": "spin–orbit splittings at the band edges", "method": {"name": "r²SCAN with spin–orbit coupling", "program": "dft", "known_error": "In our tests on 11 semiconductors with no atom heavier than tellurium, r²SCAN's split-off energies were typically 5% under the measured ones (in Carrier and Wei, arXiv:cond-mat/0403409), while its gaps are usually too narrow, and its spin splittings have had only one test against measurement (Sakano et al., arXiv:1205.3005)."}, "notes": ["The bands, and so the gap, were made self-consistent with spin–orbit coupling, with no atom moved.", "Coordinates of k are in the reciprocal axes of the conventional cell.", "The remaining notes are on the crystal's structure and ground state.", "The gap in r²SCAN+rVV10 is typically 20 to 30% too narrow, by our tests."], "structure": {"cell": {"a": 7.166, "b": 14.748, "c": 7.039}, "sites": [["Cs", "4k", 0.25, 0.25, 0.2695], ["Na", "2a", 0, 0, 0], ["Na", "2c", 0.5, 0, 0.5], ["Ti", "2b", 0, 0.5, 0], ["Te", "8l", 0.209, 0.3921, 0.7916]], "relaxed_in": "r²SCAN+rVV10", "starting_structure": "a calculated one, made by putting other elements into a structure from the Materials Project or the Crystallography Open Database and relaxing it with the learned potential PET-OMat"}, "values": {"r²SCAN_gap_without_the_coupling_eV": 1.53, "r²SCAN_gap_with_the_coupling_eV": 1.5, "valence_top_at": "near k = (0.03, 0, 0.49)", "conduction_bottom_at": "near k = (0, 0.5, 0)", "valence_spin_splitting_meV": 6, "valence_spin_splitting_coefficient_α_eV_Å": 0.13, "conduction_spin_splitting_meV": 3}, "ground_state": {"method": "r²SCAN+rVV10", "program": "dft", "energy_above_hull_meV_per_atom": 13, "magnetic_order": "none"}, "notes_on_the_results": {"notes": ["Without the coupling, neither edge is a threefold level that lies clear of the other bands, so no split-off energy is given.", "Spins at the valence edge: the band's two branches lie 6.2 meV apart. The edge lies 0.025 Å⁻¹ from the zone-boundary point k = (0, 0, 0.5), where time reversal makes them meet, and under 1 meV higher than the band there. Near that point they part by 2αk, with a linear coefficient α of 0.13 eV Å along [1 0 0], 0.09 along [0 1 0], and 0.06 at right angles to both. The spins point towards the point or away from it, in a radial pattern. Their component along any one axis makes up at most 55% of their squared length, with each direction of k weighted by its splitting squared. Rashba's pattern makes up 0% of the spins' squared length, with the same weights.", "Spins at the conduction edge: the band's two branches lie 3.1 meV apart. The edge is a valley away from the k-points at which time reversal makes them meet, so it has no linear coefficient."]}, "run_times": {"this_property": ["r²SCAN single point, 2 runs (9 atoms): 21 s (36 k-points) and 33 s (120 k-points) on 4 vCPUs (Intel Xeon).", "r²SCAN single point with band energies, 2 runs (9 atoms, 36 k-points): 24 s (bands at 11 k-points) and 37 s (bands at 33 k-points) on 4 vCPUs (Intel Xeon).", "r²SCAN+SOC single point with band energies (9 atoms, 36 k-points, with a search for the band edges over many further k-points): 1.7 min on 16 vCPUs (Intel Xeon).", "Together these used 35 vCPU-minutes."]}}